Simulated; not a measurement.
{"title": "Cu dissolved in orthorhombic MoN", "series": ["Cu in conducting nitrides, between the sites", "Cu in conducting nitrides, on a metal's site", "Cu in conducting nitrides, on a non-metal's site", "Guests in orthorhombic MoN, between the sites", "Guests in orthorhombic MoN, on the Mo site", "Guests in orthorhombic MoN, on the N site"], "method": "Plane-wave PAW DFT in our DFT code, in a neutral periodic cell of the ideal crystal, of fixed size, at 0 K, with no zero-point energy or spin–orbit coupling. The learned potential PET-OMat-S 1.0 proposed starting structures, and gives none of the values. r²SCAN relaxed them with quicker settings: a 2×2×2 k-mesh, a smearing of 0.2 eV, coarser grids, larger cores for a host's late metals, and plane waves that fade out around 390 eV. r²SCAN's energies are single points at those structures, on a 7×7×6 mesh (interpolated from a coarser one) with that cutoff at 510 eV and a search for lower electronic and magnetic states, and are extrapolated from a smearing of 0.1 eV to none. PBEsol, RPBE and optB86b-vdW gave single points on the coarse mesh, with spin only where r²SCAN has moments and with those structures stretched to each one's own lattice, and take r²SCAN's correction for the mesh.", "definitions": "A solution energy is that of putting one guest atom in the crystal, and is positive where that costs energy. The guest comes from face-centred cubic Cu. A removed host atom goes to a reservoir at either of two limits. Each is where the host meets that pure element (body-centred cubic Mo; N₂ gas) or, if that comes first, where the other element's vacancies cost nothing. Each method has its own limits, which are named as in r²SCAN. These are outer bounds, which ignore antisites, the host's other compounds and any that the guest would form. A relaxation volume is by how much the defect would swell the crystal at a fixed shape (which the bulk modulus also assumes), from the cell's pressure. The strain energy is roughly what that swelling would take off the solution energy, and hasn't been taken off. A route's highest saddle includes the making of any vacancy, and so is its activation energy in equilibrium, along its easiest direction. Routes and sites that aren't listed aren't compared, and may be lower.", "known_errors": "These solution energies haven't been checked against measurements. Interstitials' barriers in compounds haven't been checked against measurements. In compounds, activation energies were on average 51% off the measured ones, and 9 of 10 were too high. That misses our mark for the values. In tests, a final mesh 1.6 times as dense moved 9 solution energies by 0.03 eV on average (0.9% of their size, and 0.06 eV at most). Cells of twice the size moved 15 solution energies by 0.05 eV on average (1.4% of their size, and 0.19 eV at most). VASP in our DFT code's place moved 9 solution energies by 0.01 eV on average (0.3% of their size, and 0.03 eV at most).", "doubts": ["Some of these results are doubtful; see the notes after them."], "host": {"name": "orthorhombic MoN", "structure": "MnP type, a distortion of the NiAs stacking, as a model of the hexagonal δ phase, which is unstable at 0 K in r²SCAN", "space_group": "Pnma (62)", "r²SCAN lattice constants, Å": [5.619, 2.854, 5.016], "r²SCAN bulk modulus, GPa": 355, "supercell": "96 sites, at least 10.24 Å from their images", "formation energy, eV per atom": {"r²SCAN": -0.51, "PBEsol": -0.61, "RPBE": -0.22, "optB86b-vdW": -0.59}, "r²SCAN mean Bader charges, e": {"Mo": 1.48, "N": -1.48}, "r²SCAN chemical potentials, in eV from the pure elements'": {"Mo-rich": {"Mo": 0.0, "N": -1.03}, "N-rich": {"Mo": -1.03, "N": 0.0}}}, "sites": {"on the Mo site": {"solution energy, eV": {"against pure Mo": {"r²SCAN": 2.05, "PBEsol": 2.08, "RPBE": 1.86, "optB86b-vdW": 2.06}, "Mo-rich": {"r²SCAN": 2.05, "PBEsol": 2.08, "RPBE": 1.86, "optB86b-vdW": 2.06}, "N-rich": {"r²SCAN": 1.02, "PBEsol": 1.01, "RPBE": 1.43, "optB86b-vdW": 0.99}}, "agreement": "r²SCAN, PBEsol, RPBE and optB86b-vdW put its value against pure Mo from 1.86 to 2.08 eV, a spread of 11% of r²SCAN's value.", "in r²SCAN": {"guest's nearest atoms' distances, Å": {"N": [2.2, 2.2, 2.21, 2.21, 2.22, 2.33], "Mo": [2.74, 2.75, 2.76, 2.78]}, "guest's Bader charge, e": 0.73, "guest's Bader volume, Å³": 9.1, "guest's moment, μB": 0.0, "relaxation volume, Å³": -1.2, "those distances in the perfect crystal, Å": {"N": [2.15, 2.18, 2.18, 2.18, 2.18, 2.22], "Mo": [2.65, 2.65]}, "guest's distance from the site, Å": 0.01, "largest move of a host atom, Å": 0.11, "strain energy of the fixed cell, eV": 0.0, "atoms around the guest (x y z from it, Å)": "N -1.47 1.45 0.75; N 1.33 -1.44 -0.99; N 1.51 0.00 1.60; N -1.50 -1.45 0.73; N 1.37 1.47 -0.96; N -1.37 0.02 -1.88; Mo 0.01 -1.52 2.28; Mo 0.02 1.54 2.28; Mo 2.74 -0.04 -0.27; Mo -2.76 0.05 -0.28; Mo 0.01 -2.89 0.00; Mo 0.01 2.90 0.00; Mo 0.02 -1.47 -2.75; Mo 0.03 1.49 -2.78; N -1.26 0.03 3.23"}}, "on the N site": {"solution energy, eV": {"against pure N": {"r²SCAN": 5.06, "PBEsol": 4.62, "RPBE": 4.03, "optB86b-vdW": 4.66}, "Mo-rich": {"r²SCAN": 4.03, "PBEsol": 3.41, "RPBE": 3.59, "optB86b-vdW": 3.47}, "N-rich": {"r²SCAN": 5.06, "PBEsol": 4.48, "RPBE": 4.03, "optB86b-vdW": 4.55}}, "agreement": "r²SCAN, PBEsol, RPBE and optB86b-vdW put its value against pure N from 4.03 to 5.06 eV, a spread of 20% of r²SCAN's value.", "in r²SCAN": {"guest's nearest atoms' distances, Å": {"Mo": [2.34, 2.34, 2.35, 2.36, 2.36, 2.36], "N": [2.84, 2.85, 2.87, 2.88, 2.91, 2.95]}, "guest's Bader charge, e": -0.61, "guest's Bader volume, Å³": 11.8, "guest's moment, μB": 0.0, "relaxation volume, Å³": 8.5, "those distances in the perfect crystal, Å": {"Mo": [2.15, 2.18, 2.18, 2.18, 2.18, 2.22]}, "guest's distance from the site, Å": 0.04, "largest move of a host atom, Å": 0.29, "strain energy of the fixed cell, eV": 0.08, "atoms around the guest (x y z from it, Å)": "Mo -1.43 1.52 -1.07; Mo -1.42 -1.52 -1.08; Mo -1.41 0.05 1.88; Mo 1.55 1.59 -0.79; Mo 1.54 -1.60 -0.80; Mo 1.56 -0.07 1.77; N -0.04 2.84 0.00; N -0.04 -2.85 0.00; N 0.15 1.42 2.49; N 0.08 -1.42 2.51; N 0.12 1.43 -2.53; N 0.12 -1.46 -2.56; N -2.66 1.44 0.78; N -2.69 -1.43 0.85; N 2.76 0.00 -1.72; N -2.83 -0.02 -1.73; N 2.95 1.41 0.84; N 2.96 -1.41 0.79"}}, "added, as an interstitial": {"solution energy, eV": {"r²SCAN": 6.53, "PBEsol": 6.39, "RPBE": 6.36, "optB86b-vdW": 6.4}, "agreement": "r²SCAN, PBEsol, RPBE and optB86b-vdW put it from 6.36 to 6.53 eV, a spread of 3% of r²SCAN's value.", "in r²SCAN": {"form": "The guest lies off the sites, 1.62 Å from the nearest.", "guest's nearest atoms' distances, Å": {"N": [1.83, 1.85, 1.87], "Mo": [2.36]}, "guest's Bader charge, e": 0.33, "guest's Bader volume, Å³": 7.6, "guest's moment, μB": 0.0, "relaxation volume, Å³": 13.9, "atoms around the guest (x y z from it, Å)": "N 0.07 1.64 -0.82; N 0.09 -1.68 -0.77; N -0.17 0.00 1.87; Mo -1.58 -0.04 -1.75; Mo 1.45 -0.04 -1.89; Mo 1.44 1.59 1.06; Mo -1.54 -1.64 0.83; Mo -1.55 1.62 0.85; Mo 1.42 -1.61 1.08; N 2.65 -0.01 0.03; N -2.92 -0.01 -0.01; N -0.13 2.84 1.77; N -0.07 -0.03 -3.35; N -0.14 -2.90 1.77", "strain energy of the fixed cell, eV": 0.22}}}, "compared": {"Mo-rich": {"lowest of these sites": {"r²SCAN": "Mo site", "PBEsol": "Mo site", "RPBE": "Mo site", "optB86b-vdW": "Mo site"}, "each route's highest saddle over the guest on its lowest site, eV": {"as an interstitial": {"r²SCAN": 6.48, "PBEsol": 6.1, "RPBE": 6.03, "optB86b-vdW": 6.06}, "by Mo vacancies": {"r²SCAN": 3.27, "PBEsol": 3.68, "RPBE": 2.79, "optB86b-vdW": 3.56}}, "lowest of these routes": {"r²SCAN": "by Mo vacancies", "PBEsol": "by Mo vacancies", "RPBE": "by Mo vacancies", "optB86b-vdW": "by Mo vacancies"}}, "N-rich": {"lowest of these sites": {"r²SCAN": "Mo site", "PBEsol": "Mo site", "RPBE": "Mo site", "optB86b-vdW": "Mo site"}, "each route's highest saddle over the guest on its lowest site, or in a pair with a vacancy where that lies lower, eV": {"as an interstitial": {"r²SCAN": 7.81, "PBEsol": 7.38, "RPBE": 6.7, "optB86b-vdW": 7.37}, "by Mo vacancies": {"r²SCAN": 2.55, "PBEsol": 2.82, "RPBE": 2.59, "optB86b-vdW": 2.71}}, "such a pair's depth under the lowest site, with its vacancy paid for and with no clusters, eV": {"on Mo sites": {"r²SCAN": 0.3, "PBEsol": 0.2, "RPBE": 0.24, "optB86b-vdW": 0.23}}, "lowest of these routes": {"r²SCAN": "by Mo vacancies", "PBEsol": "by Mo vacancies", "RPBE": "by Mo vacancies", "optB86b-vdW": "by Mo vacancies"}}}, "notes_on_the_results": {"doubts": ["With the quicker settings the perfect supercell distorts by itself, and gains 0.07 eV. Its defects may distort it differently, so their energies are uncertain by about that much.", "The route as an interstitial has doubts, which its own record lists.", "The route by Mo vacancies has doubts, which its own record lists."]}, "run_times": ["r²SCAN relaxation of the perfect supercell, in our DFT code (96 atoms): 48 s on 16 vCPUs (AMD EPYC).", "r²SCAN single points at the full cutoff, on the fine mesh with a search for lower electronic states, and on the coarse mesh, in our DFT code, 8 runs (96 to 97 atoms): 607 to 837 s each on 16 vCPUs (AMD EPYC, Intel Xeon).", "single points in PBEsol, RPBE, optB86b-vdW, in our DFT code, 4 runs (96 to 97 atoms): 63 to 628 s each on 8 vCPUs (AMD EPYC, Intel Xeon).", "relaxations of a reference crystal or molecule in each functional, in our DFT code, 8 runs (1 to 8 atoms): 6 to 66 s each on 8 vCPUs (AMD EPYC).", "a search for single sites' forms with the learned potential PET-OMat-S 1.0, which only proposes structures, 2 runs (96 atoms): 43 to 50 s each on 4 vCPUs (Intel Xeon).", "r²SCAN relaxations of one site, in our DFT code, 2 runs (96 atoms): 104 to 117 s each on 8 vCPUs (Intel Xeon).", "a search for forms and paths with the learned potential PET-OMat-S 1.0, which only proposes structures (97 atoms): 623 s on 8 vCPUs (AMD EPYC).", "a stretch of the search for the lowest path, which is many r²SCAN relaxations and elastic bands, in our DFT code, 3 runs (97 atoms): 2 to 3,088 s each on 16 vCPUs (AMD EPYC).", "single points in HSE06, in our DFT code (97 atoms): 36 s on one H200."]}